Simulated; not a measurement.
{"material": "amorphous Be₀.₅Hf₀.₅O₀.₉₁N₀.₃₉ on Si", "family": "amorphous insulators on silicon, germanium and other cubic channels", "design": {"channel": "Si", "host": "Hf", "guest": "Be", "share": 0.5, "nitrogen": 0.3}, "what": "one periodic stack of amorphous Be₀.₅Hf₀.₅O₀.₉₁N₀.₃₉ and Si(001), with two interfaces", "formula": "Be30Hf30N28O64Si88", "method": "A stack is periodic, with two abrupt interfaces on Si(001), and has no native oxide, interlayer, hydrogen or fixed charge. The insulator has just enough extra anions to take the electrons of the faces' cut bonds. The insulator was melted and quenched between the faces by the learned potential PET-MAD, with every mass set to 25 u, under restraints that keep the channel whole, its back bonds free of anions, the anions apart and the film unpolarised. Then r²SCAN relaxed it for up to about eight steps at one k-point, with the channel's inner planes held, and lined up the two sides by the potentials at their atoms. The insulator's edges are medians over 6 cells of the glass alone, which PET-MAD quenched and r²SCAN relaxed. They are from PBE0 with 1/ε∞ of exact exchange, in one snapshot of PET-MAD's zero-point and 300 K vibrations. The channel's edges are HSE06's at r²SCAN's lattice, with the valence edge raised as spin–orbit coupling raises r²SCAN's. The code is our DFT code, but for the channel's lattice and spin–orbit shift and the glass's ε∞, which are VASP's.", "check_against_measurements": {"summary": "This method failed its check, against internal photoemission from one group on 12 channels and photoemission from seven groups on silicon. Between channels, a change in the insulator's conduction edge over the channel's valence edge was 0.68 eV off (root mean square), where 0.5 was allowed and predicting no change gives 0.70. A change of insulator was 0.69 eV off for electrons, against 0.64, and 0.87 for holes, against 0.92. Without silica, both were about twice as far off as predicting no change. Against internal photoemission, the conduction edges of insulators other than silica lay 0.5 eV too low on silicon, on average, and 0.5 eV too high on germanium. Barriers for holes were 0.7 eV too high on average, and Al₂O₃'s and HfO₂'s on silicon 0.9 to 2.3 eV too high. Nine of the alloy channels weren't compared, SiGe among them. The channel's gap, which the barrier for electrons subtracts, is unchecked, as are the density, the permittivity and the bonds.", "properties": {}}, "caveats": ["The potential feels no long-range field, and it sets where the ions near the interface end up, and so the interface's dipole. Melting eight pairs again in r²SCAN moved their mean barriers by up to 0.7 eV, and the standard errors leave that out.", "A stack has a gap if r²SCAN gives it over 0.3 eV at its one k-point. The others are averaged in, and the mean is unsound if they are the majority.", "By our own rule, a cell is partly crystallised if its cations' strongest Bragg peak is over half a perfect crystal's. Glassy ones have 0.15 to 0.4 of it, and some lie between.", "The hybrid's gaps of these glasses can miss those of real films by about 2 eV either way. Silica's is 9.9 eV against a measured 8.9 (Afanas'ev and Stesmans, 2000)."], "against_photoemission": "This very pair wasn't compared. In the check's Al₂Hf₂O₇ on Si, the insulator's conduction edge over the channel's valence edge is 0.76 eV below one group's measured value, and the barrier for holes is 1.77 eV above one group's measured value. In the check's HfO₂ on Si, the insulator's conduction edge over the channel's valence edge is 0.65 eV below the median of 3 series of measurements (whose values span 0.1 eV), and the barrier for holes is 1.12 eV above the median of 6 series of measurements (whose values span 0.6 eV). In the check's Hf₀.₇Si₀.₃O₂ on Si, the insulator's conduction edge over the channel's valence edge is 0.37 eV below the median of 2 series of measurements (whose values span 0.5 eV), and the barrier for holes is 1.20 eV above the median of 2 series of measurements (whose values span 0.6 eV). In the check's Hf₀.₉Si₀.₁O₂ on Si, the insulator's conduction edge over the channel's valence edge is 0.25 eV below one group's measured value, and the barrier for holes is 0.63 eV above one group's measured value. Nitrogen moves the valence edge, and this design may miss by another amount.", "this_stack": {"electron_barrier_ev": 1.175, "hole_barrier_ev": 2.485, "r2scan_gap_at_one_k_point_ev": 1.136}, "mean_of_all_stacks": {"electron_barrier_ev": 1.34, "hole_barrier_ev": 2.327, "percent_with_a_gap": 80.0}, "partly_crystallised": false, "strongest_bragg_peak_of_the_cations": 0.172, "mean_atom_of_the_channel_faces": {"bonds_to_insulator_anions": 2.0, "bonds_to_insulator_cations": 0.0, "bonds_along_the_face": 0.0, "share_with_under_four_bonds": 0.0}, "largest_force_left_ev_angstrom": 0.113, "quench_ps": 14.7, "structure_from_learned_potential": {"lattice_angstrom": [[10.88, 0.0, 0.0], [0.0, 10.88, 0.0], [0.0, 0.0, 31.194]], "sites_fractional": [["Si", 0.0221, 0.0109, 0.4372], ["Si", 0.2281, 0.222, 0.4438], ["Si", 0.0198, 0.517, 0.4476], ["Si", 0.2287, 0.7296, 0.4384], ["Si", 0.5252, 0.0209, 0.4345], ["Si", 0.7319, 0.2232, 0.4333], ["Si", 0.5143, 0.5154, 0.434], ["Si", 0.7345, 0.7152, 0.4308], ["Si", 0.1237, 0.3704, 0.3997], ["Si", 0.369, 0.1223, 0.3956], ["Si", 0.1269, 0.8705, 0.3927], ["Si", 0.3688, 0.6231, 0.3931], ["Si", 0.622, 0.3691, 0.3926], ["Si", 0.8782, 0.1172, 0.3927], ["Si", 0.6277, 0.8712, 0.3923], ["Si", 0.8829, 0.6087, 0.3937], ["Si", 0.0003, 0.2524, 0.3512], ["Si", 0.2504, 0.9974, 0.3495], ["Si", 0.9977, 0.7472, 0.3499], ["Si", 0.2454, 0.4933, 0.351], ["Si", 0.4936, 0.2467, 0.3498], ["Si", 0.7516, 0.9967, 0.3485], ["Si", 0.4965, 0.7485, 0.3494], ["Si", 0.749, 0.4953, 0.3492], ["Si", 0.125, 0.125, 0.3052], ["Si", 0.375, 0.375, 0.3052], ["Si", 0.125, 0.625, 0.3052], ["Si", 0.375, 0.875, 0.3052], ["Si", 0.625, 0.125, 0.3052], ["Si", 0.875, 0.375, 0.3052], ["Si", 0.625, 0.625, 0.3052], ["Si", 0.875, 0.875, 0.3052], ["Si", 0.0, 0.0, 0.2616], ["Si", 0.25, 0.25, 0.2616], ["Si", 0.0, 0.5, 0.2616], ["Si", 0.25, 0.75, 0.2616], ["Si", 0.5, 0.0, 0.2616], ["Si", 0.75, 0.25, 0.2616], ["Si", 0.5, 0.5, 0.2616], ["Si", 0.75, 0.75, 0.2616], ["Si", 0.125, 0.375, 0.218], ["Si", 0.375, 0.125, 0.218], ["Si", 0.125, 0.875, 0.218], ["Si", 0.375, 0.625, 0.218], ["Si", 0.625, 0.375, 0.218], ["Si", 0.875, 0.125, 0.218], ["Si", 0.625, 0.875, 0.218], ["Si", 0.875, 0.625, 0.218], ["Si", 0.0, 0.25, 0.1744], ["Si", 0.25, 0.0, 0.1744], ["Si", 0.0, 0.75, 0.1744], ["Si", 0.25, 0.5, 0.1744], ["Si", 0.5, 0.25, 0.1744], ["Si", 0.75, 0.0, 0.1744], ["Si", 0.5, 0.75, 0.1744], ["Si", 0.75, 0.5, 0.1744], ["Si", 0.125, 0.125, 0.1308], ["Si", 0.375, 0.375, 0.1308], ["Si", 0.125, 0.625, 0.1308], ["Si", 0.375, 0.875, 0.1308], ["Si", 0.625, 0.125, 0.1308], ["Si", 0.875, 0.375, 0.1308], ["Si", 0.625, 0.625, 0.1308], ["Si", 0.875, 0.875, 0.1308], ["Si", 0.9998, 0.0007, 0.0879], ["Si", 0.248, 0.2526, 0.0855], ["Si", 0.002, 0.498, 0.0865], ["Si", 0.2503, 0.7524, 0.0867], ["Si", 0.5034, 0.9967, 0.0879], ["Si", 0.7427, 0.2567, 0.0892], ["Si", 0.4985, 0.5013, 0.0852], ["Si", 0.7511, 0.7459, 0.0849], ["Si", 0.1249, 0.3775, 0.0395], ["Si", 0.38, 0.1243, 0.046], ["Si", 0.1222, 0.8779, 0.0435], ["Si", 0.3755, 0.629, 0.0415], ["Si", 0.6192, 0.3713, 0.0415], ["Si", 0.8782, 0.1393, 0.0499], ["Si", 0.623, 0.8715, 0.0417], ["Si", 0.8789, 0.6189, 0.0412], ["Si", 0.9729, 0.2707, 0.9988], ["Si", 0.2685, 0.9898, 0.0038], ["Si", 0.0225, 0.733, 0.9989], ["Si", 0.2312, 0.5265, 0.9978], ["Si", 0.5159, 0.2201, 0.9981], ["Si", 0.7423, 0.0269, 0.0094], ["Si", 0.4715, 0.7745, 0.9944], ["Si", 0.7718, 0.467, 0.0007], ["Hf", 0.0214, 0.3842, 0.7597], ["Be", 0.8813, 0.2291, 0.6191], ["O", 0.3244, 0.3665, 0.7046], ["O", 0.5866, 0.095, 0.7963], ["N", 0.8575, 0.3536, 0.9734], ["N", 0.5932, 0.6176, 0.843], ["N", 0.8947, 0.0156, 0.8015], ["Be", 0.2558, 0.68, 0.8665], ["Hf", 0.0882, 0.1231, 0.6802], ["Hf", 0.6278, 0.6169, 0.5234], ["O", 0.8256, 0.6067, 0.6721], ["O", 0.602, 0.3899, 0.8013], ["Hf", 0.5689, 0.8424, 0.6807], ["O", 0.0143, 0.1778, 0.9593], ["O", 0.1135, 0.636, 0.4498], ["Be", 0.5979, 0.9075, 0.5128], ["Be", 0.9208, 0.2828, 0.8369], ["N", 0.0374, 0.7735, 0.6518], ["O", 0.9619, 0.9642, 0.8913], ["Hf", 0.9344, 0.4338, 0.6586], ["Hf", 0.3821, 0.6057, 0.6222], ["Be", 0.5171, 0.8833, 0.6007], ["O", 0.9279, 0.2137, 0.879], ["O", 0.2143, 0.845, 0.7353], ["O", 0.7959, 0.2783, 0.4759], ["Be", 0.3318, 0.2079, 0.5315], ["Be", 0.2239, 0.3822, 0.5147], ["O", 0.2193, 0.6203, 0.5985], ["N", 0.9448, 0.5321, 0.7988], ["O", 0.0365, 0.2553, 0.8107], ["O", 0.7952, 0.3104, 0.8173], ["Be", 0.2568, 0.25, 0.7146], ["Be", 0.3508, 0.8888, 0.74], ["Be", 0.3147, 0.9965, 0.5648], ["N", 0.5125, 0.7555, 0.9412], ["O", 0.2519, 0.5208, 0.5161], ["O", 0.1128, 0.0393, 0.6219], ["O", 0.4811, 0.14, 0.6478], ["Hf", 0.7584, 0.5037, 0.8232], ["N", 0.7048, 0.0573, 0.8818], ["Be", 0.3948, 0.0702, 0.6775], ["N", 0.971, 0.9958, 0.7083], ["Hf", 0.0305, 0.9065, 0.7693], ["N", 0.4636, 0.2734, 0.8661], ["N", 0.9795, 0.48, 0.4997], ["Be", 0.367, 0.5102, 0.9158], ["Hf", 0.8703, 0.6063, 0.737], ["O", 0.6782, 0.8615, 0.8093], ["O", 0.4926, 0.9576, 0.4816], ["N", 0.8603, 0.4006, 0.7272], ["O", 0.4394, 0.2484, 0.5625], ["O", 0.4589, 0.9808, 0.917], ["N", 0.9794, 0.758, 0.7341], ["Hf", 0.6406, 0.6394, 0.9084], ["Be", 0.4217, 0.8318, 0.4939], ["O", 0.7938, 0.5184, 0.885], ["O", 0.2427, 0.8758, 0.5633], ["Hf", 0.8146, 0.8988, 0.8524], ["Hf", 0.5495, 0.3815, 0.5803], ["O", 0.4217, 0.5859, 0.7802], ["N", 0.0853, 0.5086, 0.7099], ["N", 0.1437, 0.9351, 0.8246], ["Be", 0.847, 0.0677, 0.6919], ["Hf", 0.7299, 0.0045, 0.7666], ["O", 0.1231, 0.6835, 0.8516], ["O", 0.1203, 0.1154, 0.4532], ["N", 0.9594, 0.5355, 0.6017], ["O", 0.0641, 0.7454, 0.5385], ["Hf", 0.6553, 0.2045, 0.6617], ["O", 0.3216, 0.556, 0.8709], ["O", 0.832, 0.1028, 0.6436], ["Hf", 0.6425, 0.9357, 0.9289], ["O", 0.4604, 0.771, 0.6271], ["O", 0.6407, 0.1752, 0.5928], ["Hf", 0.7601, 0.0152, 0.5888], ["Be", 0.4119, 0.8431, 0.9119], ["Be", 0.4125, 0.6149, 0.729], ["O", 0.1462, 0.364, 0.5583], ["Hf", 0.4632, 0.4823, 0.8361], ["O", 0.7848, 0.334, 0.6371], ["N", 0.8061, 0.9945, 0.9608], ["N", 0.7428, 0.7993, 0.9025], ["O", 0.4608, 0.2481, 0.9499], ["Be", 0.3893, 0.5281, 0.52], ["O", 0.3205, 0.8093, 0.8752], ["O", 0.18, 0.1492, 0.8903], ["O", 0.7176, 0.6209, 0.7702], ["O", 0.1262, 0.6297, 0.9862], ["O", 0.7079, 0.5299, 0.958], ["Hf", 0.0467, 0.0887, 0.8477], ["O", 0.4285, 0.9469, 0.7003], ["Be", 0.2848, 0.9179, 0.8426], ["Hf", 0.0921, 0.2046, 0.5821], ["N", 0.7435, 0.1414, 0.7198], ["O", 0.3578, 0.8747, 0.99], ["O", 0.294, 0.4794, 0.9547], ["Hf", 0.7033, 0.311, 0.7481], ["O", 0.9773, 0.8002, 0.9566], ["O", 0.452, 0.9943, 0.5784], ["O", 0.6275, 0.6149, 0.4483], ["Be", 0.2383, 0.4796, 0.7], ["O", 0.506, 0.4789, 0.9081], ["Be", 0.496, 0.1292, 0.5941], ["O", 0.629, 0.1184, 0.9874], ["Hf", 0.5641, 0.7259, 0.7859], ["N", 0.2882, 0.2762, 0.4889], ["Be", 0.9088, 0.9039, 0.9366], ["O", 0.1217, 0.247, 0.7298], ["O", 0.272, 0.1243, 0.6917], ["O", 0.4832, 0.496, 0.4848], ["N", 0.6888, 0.3019, 0.9074], ["O", 0.7025, 0.8766, 0.7224], ["N", 0.5838, 0.3332, 0.7025], ["N", 0.0271, 0.2684, 0.6425], ["O", 0.2397, 0.0675, 0.96], ["O", 0.7597, 0.6844, 0.5624], ["N", 0.4798, 0.5496, 0.5626], ["Be", 0.2022, 0.7999, 0.5238], ["Hf", 0.0862, 0.8702, 0.599], ["Hf", 0.883, 0.8337, 0.5206], ["Be", 0.0069, 0.6435, 0.8259], ["O", 0.7753, 0.7371, 0.4811], ["Hf", 0.8154, 0.1726, 0.9262], ["Hf", 0.6366, 0.2179, 0.8493], ["O", 0.9465, 0.7811, 0.8248], ["O", 0.5244, 0.7, 0.7205], ["O", 0.6986, 0.4376, 0.5436], ["O", 0.4377, 0.8804, 0.7812], ["Hf", 0.3693, 0.1349, 0.8969], ["Be", 0.1327, 0.1318, 0.9382], ["Hf", 0.0957, 0.5536, 0.5541], ["Be", 0.4556, 0.3739, 0.6825], ["Hf", 0.1458, 0.6964, 0.7], ["O", 0.5348, 0.7801, 0.5217], ["O", 0.6266, 0.1244, 0.4486], ["Hf", 0.8668, 0.6899, 0.616], ["O", 0.9664, 0.9409, 0.4797], ["O", 0.245, 0.1161, 0.555], ["N", 0.6507, 0.91, 0.6254], ["Hf", 0.8584, 0.3548, 0.5269], ["N", 0.2888, 0.7865, 0.4837], ["O", 0.3732, 0.0334, 0.841], ["O", 0.4681, 0.4329, 0.6364], ["Be", 0.5345, 0.3335, 0.9135], ["Be", 0.4708, 0.0055, 0.8061], ["N", 0.9113, 0.2074, 0.5657], ["Be", 0.7691, 0.424, 0.9237], ["O", 0.7251, 0.9482, 0.528], ["Be", 0.0752, 0.8164, 0.8469], ["Be", 0.97, 0.8516, 0.6914], ["N", 0.3144, 0.6055, 0.6892], ["N", 0.9056, 0.8845, 0.5844]]}, "structure_after_r2scan": {"lattice_angstrom": [[10.88, 0.0, 0.0], [0.0, 10.88, 0.0], [0.0, 0.0, 31.194]], "sites_fractional": [["Si", 0.0232, 0.0145, 0.4357], ["Si", 0.2281, 0.2262, 0.4419], ["Si", 0.0187, 0.5235, 0.4458], ["Si", 0.2304, 0.733, 0.4378], ["Si", 0.5259, 0.0257, 0.4332], ["Si", 0.7337, 0.2268, 0.4323], ["Si", 0.5166, 0.5183, 0.4334], ["Si", 0.7337, 0.7215, 0.4293], ["Si", 0.1229, 0.3747, 0.3993], ["Si", 0.3694, 0.1256, 0.3949], ["Si", 0.1282, 0.8729, 0.3924], ["Si", 0.3696, 0.6246, 0.3932], ["Si", 0.6231, 0.3719, 0.3923], ["Si", 0.879, 0.1205, 0.3922], ["Si", 0.6263, 0.8754, 0.3915], ["Si", 0.8822, 0.6141, 0.3928], ["Si", 0.0015, 0.254, 0.3505], ["Si", 0.2514, 0.999, 0.349], ["Si", 0.9996, 0.7497, 0.3492], ["Si", 0.2462, 0.4948, 0.3505], ["Si", 0.4953, 0.248, 0.3493], ["Si", 0.753, 0.999, 0.3481], ["Si", 0.4969, 0.749, 0.349], ["Si", 0.7499, 0.4973, 0.3487], ["Si", 0.125, 0.125, 0.3052], ["Si", 0.375, 0.375, 0.3052], ["Si", 0.125, 0.625, 0.3052], ["Si", 0.375, 0.875, 0.3052], ["Si", 0.625, 0.125, 0.3052], ["Si", 0.875, 0.375, 0.3052], ["Si", 0.625, 0.625, 0.3052], ["Si", 0.875, 0.875, 0.3052], ["Si", 0.0, 0.0, 0.2616], ["Si", 0.25, 0.25, 0.2616], ["Si", 0.0, 0.5, 0.2616], ["Si", 0.25, 0.75, 0.2616], ["Si", 0.5, 0.0, 0.2616], ["Si", 0.75, 0.25, 0.2616], ["Si", 0.5, 0.5, 0.2616], ["Si", 0.75, 0.75, 0.2616], ["Si", 0.125, 0.375, 0.218], ["Si", 0.375, 0.125, 0.218], ["Si", 0.125, 0.875, 0.218], ["Si", 0.375, 0.625, 0.218], ["Si", 0.625, 0.375, 0.218], ["Si", 0.875, 0.125, 0.218], ["Si", 0.625, 0.875, 0.218], ["Si", 0.875, 0.625, 0.218], ["Si", 0.0, 0.25, 0.1744], ["Si", 0.25, 0.0, 0.1744], ["Si", 0.0, 0.75, 0.1744], ["Si", 0.25, 0.5, 0.1744], ["Si", 0.5, 0.25, 0.1744], ["Si", 0.75, 0.0, 0.1744], ["Si", 0.5, 0.75, 0.1744], ["Si", 0.75, 0.5, 0.1744], ["Si", 0.125, 0.125, 0.1308], ["Si", 0.375, 0.375, 0.1308], ["Si", 0.125, 0.625, 0.1308], ["Si", 0.375, 0.875, 0.1308], ["Si", 0.625, 0.125, 0.1308], ["Si", 0.875, 0.375, 0.1308], ["Si", 0.625, 0.625, 0.1308], ["Si", 0.875, 0.875, 0.1308], ["Si", 0.9998, 0.001, 0.0882], ["Si", 0.2492, 0.2521, 0.0852], ["Si", 0.0015, 0.4987, 0.0864], ["Si", 0.25, 0.7535, 0.0865], ["Si", 0.5034, 0.9979, 0.0877], ["Si", 0.743, 0.2566, 0.0889], ["Si", 0.4975, 0.5021, 0.0853], ["Si", 0.7504, 0.7468, 0.0846], ["Si", 0.1265, 0.3795, 0.0392], ["Si", 0.3815, 0.1243, 0.0446], ["Si", 0.1212, 0.8794, 0.0433], ["Si", 0.3757, 0.6307, 0.0409], ["Si", 0.6188, 0.3734, 0.0412], ["Si", 0.8802, 0.1402, 0.0494], ["Si", 0.624, 0.8757, 0.0404], ["Si", 0.8779, 0.62, 0.041], ["Si", 0.9729, 0.2743, 0.9991], ["Si", 0.2671, 0.9902, 0.003], ["Si", 0.0213, 0.7339, 0.9992], ["Si", 0.2306, 0.5301, 0.997], ["Si", 0.5198, 0.2221, 0.9973], ["Si", 0.7475, 0.0294, 0.0075], ["Si", 0.4692, 0.7794, 0.9941], ["Si", 0.7696, 0.4701, 1.0], ["Hf", 0.0189, 0.3977, 0.7603], ["Be", 0.8824, 0.2383, 0.6194], ["O", 0.3244, 0.3762, 0.7032], ["O", 0.5854, 0.107, 0.7948], ["N", 0.8543, 0.3545, 0.9742], ["N", 0.5916, 0.6282, 0.8419], ["N", 0.8915, 0.0299, 0.8005], ["Be", 0.2446, 0.6966, 0.869], ["Hf", 0.0893, 0.1339, 0.6811], ["Hf", 0.6332, 0.6249, 0.5219], ["O", 0.8265, 0.6203, 0.6711], ["O", 0.6008, 0.4012, 0.8018], ["Hf", 0.5719, 0.8543, 0.6789], ["O", 0.0129, 0.187, 0.9575], ["O", 0.1142, 0.6407, 0.4491], ["Be", 0.5992, 0.9148, 0.5111], ["Be", 0.9168, 0.2859, 0.837], ["N", 0.0379, 0.7855, 0.6501], ["O", 0.9752, 0.9467, 0.8873], ["Hf", 0.9361, 0.4421, 0.6584], ["Hf", 0.386, 0.6158, 0.6205], ["Be", 0.5189, 0.897, 0.5997], ["O", 0.9194, 0.2089, 0.8779], ["O", 0.2202, 0.8522, 0.7328], ["O", 0.7974, 0.2821, 0.4754], ["Be", 0.3303, 0.2159, 0.5302], ["Be", 0.2208, 0.3881, 0.5127], ["O", 0.2241, 0.6275, 0.5965], ["N", 0.9462, 0.5476, 0.7984], ["O", 0.0365, 0.2677, 0.8119], ["O", 0.7961, 0.3228, 0.8165], ["Be", 0.2565, 0.2612, 0.7148], ["Be", 0.3544, 0.8998, 0.7383], ["Be", 0.3155, 0.0064, 0.5641], ["N", 0.5123, 0.7638, 0.9409], ["O", 0.2545, 0.5247, 0.5157], ["O", 0.1187, 0.0508, 0.6229], ["O", 0.4791, 0.1543, 0.6463], ["Hf", 0.7588, 0.5156, 0.8227], ["N", 0.7011, 0.0649, 0.8815], ["Be", 0.3955, 0.0833, 0.6768], ["N", 0.9707, 0.0071, 0.7081], ["Hf", 0.0257, 0.9138, 0.7708], ["N", 0.4628, 0.2814, 0.8656], ["N", 0.9784, 0.4877, 0.4981], ["Be", 0.3613, 0.5206, 0.9142], ["Hf", 0.8719, 0.6207, 0.7363], ["O", 0.6769, 0.8729, 0.807], ["O", 0.4916, 0.9641, 0.4805], ["N", 0.86, 0.4136, 0.7267], ["O", 0.437, 0.2586, 0.5608], ["O", 0.4583, 0.9917, 0.918], ["N", 0.9837, 0.7677, 0.7319], ["Hf", 0.6372, 0.6485, 0.908], ["Be", 0.4234, 0.8372, 0.4931], ["O", 0.7929, 0.5307, 0.8838], ["O", 0.2438, 0.8858, 0.5624], ["Hf", 0.8075, 0.9113, 0.8513], ["Hf", 0.5503, 0.3889, 0.5785], ["O", 0.4205, 0.5949, 0.7787], ["N", 0.0866, 0.5185, 0.71], ["N", 0.1428, 0.9486, 0.823], ["Be", 0.8457, 0.0769, 0.6911], ["Hf", 0.7294, 0.0173, 0.7648], ["O", 0.1095, 0.707, 0.8568], ["O", 0.1213, 0.119, 0.4516], ["N", 0.9644, 0.5456, 0.6016], ["O", 0.0644, 0.7538, 0.538], ["Hf", 0.6553, 0.2153, 0.6605], ["O", 0.3156, 0.5724, 0.8697], ["O", 0.8299, 0.1139, 0.6433], ["Hf", 0.6409, 0.9428, 0.9289], ["O", 0.4655, 0.7809, 0.6254], ["O", 0.6396, 0.1907, 0.5913], ["Hf", 0.7628, 0.0296, 0.5863], ["Be", 0.4054, 0.8553, 0.9148], ["Be", 0.4137, 0.6258, 0.7278], ["O", 0.1391, 0.3701, 0.5559], ["Hf", 0.4599, 0.4949, 0.8355], ["O", 0.7872, 0.345, 0.6364], ["N", 0.8117, 0.9999, 0.9583], ["N", 0.7377, 0.8081, 0.8999], ["O", 0.4619, 0.2544, 0.9495], ["Be", 0.3922, 0.5367, 0.519], ["O", 0.3139, 0.8241, 0.8775], ["O", 0.1794, 0.1592, 0.8904], ["O", 0.7187, 0.634, 0.7695], ["O", 0.126, 0.6331, 0.9853], ["O", 0.7072, 0.5353, 0.957], ["Hf", 0.0515, 0.1023, 0.8465], ["O", 0.4325, 0.9598, 0.6987], ["Be", 0.282, 0.9289, 0.8433], ["Hf", 0.0911, 0.2124, 0.5818], ["N", 0.743, 0.1553, 0.7187], ["O", 0.3513, 0.874, 0.9858], ["O", 0.2898, 0.4843, 0.9529], ["Hf", 0.7006, 0.3226, 0.7474], ["O", 0.9721, 0.7984, 0.9569], ["O", 0.4526, 0.0068, 0.5772], ["O", 0.6295, 0.6188, 0.447], ["Be", 0.2388, 0.4896, 0.6992], ["O", 0.5006, 0.4892, 0.9064], ["Be", 0.4954, 0.142, 0.593], ["O", 0.6364, 0.1244, 0.9839], ["Hf", 0.5634, 0.7355, 0.7851], ["N", 0.2857, 0.2816, 0.4873], ["Be", 0.9127, 0.9046, 0.9353], ["O", 0.1218, 0.2599, 0.7304], ["O", 0.2736, 0.135, 0.6929], ["O", 0.4864, 0.4991, 0.4844], ["N", 0.687, 0.3139, 0.9063], ["O", 0.7088, 0.8914, 0.7189], ["N", 0.5831, 0.3439, 0.7014], ["N", 0.027, 0.2776, 0.6422], ["O", 0.2354, 0.0702, 0.9597], ["O", 0.7675, 0.6951, 0.5605], ["N", 0.4841, 0.5599, 0.5613], ["Be", 0.2032, 0.8078, 0.5235], ["Hf", 0.0871, 0.8849, 0.5983], ["Hf", 0.883, 0.8406, 0.5197], ["Be", 0.0045, 0.6627, 0.8268], ["O", 0.7767, 0.7454, 0.4792], ["Hf", 0.8123, 0.1859, 0.9287], ["Hf", 0.6362, 0.2267, 0.8491], ["O", 0.9409, 0.796, 0.8208], ["O", 0.5248, 0.7127, 0.7195], ["O", 0.702, 0.4457, 0.5424], ["O", 0.4399, 0.8931, 0.7797], ["Hf", 0.3693, 0.1437, 0.8972], ["Be", 0.1328, 0.1405, 0.9382], ["Hf", 0.0975, 0.5623, 0.5523], ["Be", 0.4545, 0.3845, 0.6807], ["Hf", 0.148, 0.7069, 0.6984], ["O", 0.5384, 0.7866, 0.5198], ["O", 0.6281, 0.1282, 0.4476], ["Hf", 0.8733, 0.6997, 0.6154], ["O", 0.9668, 0.9467, 0.4785], ["O", 0.2438, 0.1247, 0.5542], ["N", 0.6505, 0.9282, 0.6238], ["Hf", 0.8604, 0.3604, 0.5257], ["N", 0.2903, 0.7896, 0.4835], ["O", 0.3738, 0.0424, 0.8408], ["O", 0.4688, 0.4412, 0.6345], ["Be", 0.5318, 0.3435, 0.9125], ["Be", 0.4704, 0.0167, 0.8053], ["N", 0.9102, 0.2115, 0.5659], ["Be", 0.7628, 0.437, 0.9215], ["O", 0.7251, 0.9574, 0.5266], ["Be", 0.0562, 0.8442, 0.8543], ["Be", 0.9727, 0.8643, 0.6908], ["N", 0.3166, 0.6142, 0.6876], ["N", 0.908, 0.8996, 0.583]]}, "definitions": "The barrier for holes is the channel's valence edge less the insulator's, and that for electrons is the insulator's conduction edge less the channel's. By our own rule, the glass's valence edge passes over one filled level for every 20 anions, which in oxides usually puts it 0.2 to 0.7 eV under the highest, and with nitrogen can put it further. Its conduction edge passes over up to as many empty levels that are spread over fewer than ten atoms.", "run_times": ["r²SCAN and HSE06 on the channel's crystal in our DFT code (8 atoms): 26 s on 16 vCPUs (Intel Xeon).", "melt, quench and vibrations of the glass with PET-MAD, 6 runs (120 atoms): 2,384 to 2,789 s each on 4 vCPUs (AMD EPYC).", "r²SCAN relaxation of the glass in our DFT code, 6 runs (120 atoms): 161 to 2,088 s each on 16 vCPUs (AMD EPYC, Intel Xeon).", "levels of the glass in our DFT code, once with HSE06 and twice with dielectric-dependent PBE0, 6 runs (120 atoms): 482 to 999 s each on 16 vCPUs (AMD EPYC, Intel Xeon).", "melt and quench of the insulator on the channel with PET-MAD, 10 runs (240 atoms): 552 to 3,649 s each on 16 vCPUs (AMD EPYC, Intel Xeon).", "r²SCAN relaxation of the stack in our DFT code, 10 runs (240 atoms): 148 to 358 s each on 16 vCPUs (AMD EPYC, Intel Xeon)."]}